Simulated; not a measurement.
{"material": "Ruddlesden–Popper Sr₃Ti₂O₇, as a (001) film at 0% biaxial strain", "wanted": "its permittivity, soft modes and gap, as a capacitor's dielectric", "series": ["Ruddlesden–Popper Sr₃Ti₂O₇, as a (001) film under biaxial strain: the strain changes", "Ruddlesden–Popper Srₙ₊₁TiₙO₃ₙ₊₁, as a (001) film at 0% biaxial strain: n changes", "Ruddlesden–Popper A₃Ti₂O₇, as a (001) film at 0% biaxial strain: A changes", "Ruddlesden–Popper Sr₃M₂O₇, as a (001) film at 0% biaxial strain: M changes"], "method": "Plane-wave PAW DFT in VASP 6.6.1 (a patched build, r10), at 0 K and without spin, in a neutral periodic cell, Sr₆Ti₄O₁₄. It has a cutoff of 600 eV, mostly the GW potentials, a correction for Pulay stress, and 16 k-points, moved a quarter of a step off Γ. The learned potential PET-MAD searched for distortions from 33 shaken starts, and PBEsol relaxed its lowest minimum. Each functional relaxed the atoms and the lattice itself, and went on downhill wherever a vibration at Γ was unstable, alone or with a strain, whose stiffness was taken from the learned potential. So only distortions with this cell's period were tried. The film is a bulk cell with no surfaces, which can stretch and shear out of its plane. Its strain is counted from the stress-free cell's lattice in the same functional, made tetragonal at its own volume, and is positive in tension. Force constants are by central differences: along all 69 directions in PBEsol, and along the soft and polar ones (15 in r²SCAN+rVV10 and 15 in the LDA) in the others, with PBEsol's between the rest. Optical permittivities and Born charges are by perturbation theory, which VASP doesn't have for meta-GGAs. So each permittivity that is labelled r²SCAN+rVV10 has that functional's structure and forces, but PBEsol's optical part and Born charges on that structure. For fields of 1 MV/cm, the atoms are relaxed at fixed strain under the field's forces on their zero-field Born charges, with the symmetry that the field leaves. Gaps are on a finer mesh through Γ. A hybrid's is for the r²SCAN+rVV10 structure, as PBEsol's gap there plus the hybrid's change from it on a coarse mesh. The dielectric-dependent hybrid is PBE0 with its share of exact exchange set to 1 over PBEsol's mean optical permittivity there.", "definitions": "Permittivities are relative and at fixed strain, for one domain with classical ions at 0 K, and have no part from moving walls, hopping defects or carriers. a, b and c are the conventional axes of the ideal Ruddlesden–Popper structure, as this cell deforms them. Where it shears them, values along a, b and c are along the three perpendicular directions that lie nearest to them. A mean is a third of the trace. A numerical range is for every force constant being 0.1 eV/Å² stiffer or softer, and a permittivity is given as over a value where a direction that carries a dipole is too flat to resolve. The permittivity between two fields is the change in electric displacement over the change in field, each applied to the relaxed cell. An axis's soft mode is the lowest transverse vibration that gives at least a tenth of the ions' permittivity along it, or else the one that gives most. Where several give about a tenth, a slight change in the forces can change which that is. Even with no strain, a film's plane can split equal vibrations, and so their share. Vibrations within 5 per cm of each other count as one. A negative frequency is an imaginary one. A polar distortion is one that allows a polarisation which the ions on their ideal sites wouldn't, and may be only a dopant's off-centring. Shifts are from the nearest ideal sites, less the anions' mean shift. Their polarisation has no part from the electrons, and includes that of the atoms that move around a dopant or vacancy, which isn't ferroelectricity. Space groups hold within 0.012 Å, and coordinations are Hoppe's effective ones. A cell's framework is the bonds of the cations on Ti's sites, up to 1.3 times each one's mean length. The cell counts as its phase while it keeps most of the ideal framework's bonds, gains few others, and keeps roughly its shape, so it may be tilted, distorted, or rebuilt around a dopant.", "known_errors": ["Against measurements, where the first method is judged by marks that were set beforehand. In these checks alone, a cell with any polar distortion counts as having a 1/ε of 0, since none of the measured crystals is ferroelectric.", "1/ε of titanates and KTaO₃ at room temperature, in r²SCAN+rVV10, PBEsol and the LDA: 5 values are off by a mean 46%, 61% and 32%, or with signs −43%, −61% and −12% (mark 20%). That misses. Scored again afterwards, with each polar cell's own permittivity: 5 values are off by a mean 36%, 42% and 32%, or with signs −33%, −41% and −12%.", "1/ε of rutile, titanates and BaZrO₃ under 50 K, in r²SCAN+rVV10, PBEsol and the LDA: 6 values are off by a mean 32%, 49% and 31%, or with signs −27%, −49% and −2.7% (mark 20%). That misses.", "1/ε between undoped oxides or their axes, in r²SCAN+rVV10, PBEsol and the LDA: 20 changes are off by 23%, 24% and 26% of their mean size (mark 50%); the sign is right in 20, 20 and 20 of 20 (mark 80%). That passes. Scored again afterwards, with each polar cell's own permittivity: 20 changes are off by 24%, 26% and 26% of their mean size; the sign is right in 20, 19 and 20 of 20.", "Whether a crystal, alloy or strained film is ferroelectric when cold, in r²SCAN+rVV10, PBEsol and the LDA: it's right in 17, 15 and 17 of 19 (mark 80%). That passes.", "Anatase's soft mode under strain, with no measurement on strained rutile, in r²SCAN+rVV10, PBEsol and the LDA: 3 changes are off by 113%, 121% and 62% of their mean size (mark 50%); the sign is right in 3, 3 and 3 of 3 (mark 100%). That misses.", "SrTiO₃'s permittivity between ±1 MV/cm at room temperature, from a fit that is probably extrapolated, and which of two directions in rutile a field lowers more, in r²SCAN+rVV10, PBEsol and the LDA: 1 value is off by 39%, 54% and 17%, or with signs 39%, 54% and 17% (mark 30%); the sign is right in 1, 1 and 1 of 1 (mark 100%). That misses.", "Undoped oxides' soft modes at room temperature, in r²SCAN+rVV10, PBEsol and the LDA: 11 values are off by a mean 17%, 27% and 15%, or with signs −14%, −27% and −9% (mark 15%). That misses.", "Lattice constants from rutile to RuO₂, IrO₂ and SnO₂, in r²SCAN+rVV10, PBEsol and the LDA: 6 changes are off by 10%, 17% and 16% of their mean size (mark 20%); the sign is right in 6, 6 and 6 of 6 (mark 100%). That passes.", "Undoped oxides' lattice constants at room temperature, in r²SCAN+rVV10, PBEsol and the LDA: 12 values are off by a mean 0.2%, 0.3% and 1.2%, or with signs −0.2%, −0.3% and −1.2% (mark 0.5%). That passes.", "Undoped oxides' optical permittivity, which for the first method is PBEsol's on its structure, in r²SCAN+rVV10, PBEsol and the LDA: 7 values are off by a mean 15%, 16% and 15%, or with signs 15%, 16% and 15% (mark 10%). That misses.", "Undoped oxides' gaps, mostly optical ones, in HSE06, the dielectric-dependent hybrid, r²SCAN+rVV10, PBEsol and the LDA: 18 values are off by a mean 8%, 6%, 29%, 42% and 40%, or with signs −2.6%, 3.0%, −29%, −42% and −40% (mark 10%); 11 changes are off by 38%, 20%, 38%, 48% and 43% of their mean size (mark 50%); the sign is right in 10, 11, 10, 9 and 10 of 11 (mark 80%). That passes.", "A ferroelectric cell's permittivity is that of one frozen domain. So a dopant or strain that makes it more polar can lower it here, and yet raise it at room temperature, by bringing the Curie point nearer. No such permittivity has a check against measurements.", "A finer k-mesh moved a soft mode's force constant by up to 0.1 eV/Å² in rutile, anatase and SrTiO₃, which is about 3% of a permittivity of 100, and 30% of one of 1,000. Equivalent axes can differ by as much. Four cases were repeated whole on finer meshes, which moved their gaps by under 1%.", "In the first 63 repeats in Quantum ESPRESSO, with other potentials, PBEsol's 1/ε differed by a median 3%. Soft crystals differed more: KTaO₃'s permittivity was about 330 here and 2,500 there, and BaO's 109 and 75.", "The learned potential slightly favours polar forms. Of the first 135 cells that were searched again from another seed, two ended lower, by 1 and 4 meV per formula unit. "], "static_permittivity_normal_to_the_film": {"r²SCAN+rVV10": 27.9, "PBEsol": 29.4, "LDA": 27.0}, "static_permittivity_along_a_b_c": {"r²SCAN+rVV10": [138, 138, 27.9], "PBEsol": [194, 194, 29.4], "LDA": [121, 121, 27.0]}, "mean_static_permittivity": {"r²SCAN+rVV10": 101, "PBEsol": 139, "LDA": 89.9}, "optical_permittivity_along_a_b_c": {"PBEsol on the r²SCAN+rVV10 structure": [5.54, 5.54, 5.26], "PBEsol": [5.53, 5.53, 5.26], "LDA": [5.55, 5.55, 5.28]}, "normal to the film": {"static_permittivity's_numerical_range": {"r²SCAN+rVV10": [27.6, 28.2], "PBEsol": [29.0, 29.8], "LDA": [26.7, 27.2]}, "permittivity_between_fields_of_±1_MV_per_cm": {"r²SCAN+rVV10": 27.9, "PBEsol": 29.5, "LDA": 27.0}, "polarisation_gained_in_each_field_uC_per_cm2": {"r²SCAN+rVV10": [2.38, 2.38], "PBEsol": [2.52, 2.52], "LDA": [2.3, 2.3]}, "energy_stored_in_each_field_J_per_cm3": {"r²SCAN+rVV10": [1.2, 1.2], "PBEsol": [1.26, 1.26], "LDA": [1.15, 1.15]}}, "soft_mode_along_a_b_c_per_cm": {"r²SCAN+rVV10": [102, 102, 199], "PBEsol": [87, 87, 190], "LDA": [98, 98, 200]}, "its_share_of_the_ions'_permittivity": {"r²SCAN+rVV10": [0.26, 0.26, 0.31], "PBEsol": [0.56, 0.56, 0.34], "LDA": [0.23, 0.23, 0.32]}, "the_cell's_lowest_and_highest_optical_vibration_per_cm": {"PBEsol": [51, 814]}, "gap_eV": {"r²SCAN+rVV10": 2.35, "PBEsol": 1.92, "LDA": 1.91, "HSE06": 3.47, "dielectric-dependent hybrid": 3.61}, "dielectric-dependent_hybrid's_share_of_exact_exchange": 0.184, "space_group": {"r²SCAN+rVV10": "I4/mmm", "PBEsol": "I4/mmm", "LDA": "I4/mmm"}, "a_b_c_A": {"r²SCAN+rVV10": [3.891, 3.891, 20.293], "PBEsol": [3.886, 3.886, 20.222], "LDA": [3.85, 3.85, 20.031]}, "angles_deg": {"r²SCAN+rVV10": [90.0, 90.0, 90.0], "PBEsol": [90.0, 90.0, 90.0], "LDA": [90.0, 90.0, 90.0]}, "volume_per_formula_unit_A3": {"r²SCAN+rVV10": 153.58, "PBEsol": 152.72, "LDA": 148.43}, "mean_polar_shift_of_Ti_along_a_b_c_A": {"r²SCAN+rVV10": [0.0, 0.0, 0.0], "PBEsol": [0.0, 0.0, 0.0], "LDA": [0.0, 0.0, 0.0]}, "mean_angle_at_the_anions_that_join_octahedra_deg": {"r²SCAN+rVV10": 178.6, "PBEsol": 178.5, "LDA": 178.5}, "as_a_film": {"normal_along_a_b_c": [0.0, 0.0, 1.0], "mean_stress_in_the_plane_GPa": {"r²SCAN+rVV10": 0.0, "PBEsol": 0.0, "LDA": 0.0}, "energy_over_the_stress-free_cell_meV_per_formula_unit": {"r²SCAN+rVV10": 0.0, "PBEsol": 0.0, "LDA": 0.0}}, "what_explains_them_in_r²SCAN+rVV10": {"by_element": {"Sr": {"mean_bond_A": 2.689, "shortest_bond_A": 2.473, "coordination": 9.8, "largest_shift_A": 0.02, "mean_PBEsol_born_charge_along_a_b_c_e": [2.44, 2.44, 2.68]}, "Ti": {"mean_bond_A": 1.952, "shortest_bond_A": 1.946, "coordination": 6.0, "largest_shift_A": 0.04, "mean_PBEsol_born_charge_along_a_b_c_e": [7.08, 7.08, 5.84]}, "O": {"largest_shift_A": 0.05, "mean_PBEsol_born_charge_along_a_b_c_e": [-3.07, -3.07, -2.82]}}, "framework's_bonds": {"ideal": 24, "lost": 0, "new": 0}, "valence_edge": {"over_the_mean_potential_at_the_oxygen_cores_eV": 122.02, "elements'_shares": {"O": 0.98}}, "conduction_edge": {"over_the_mean_potential_at_the_oxygen_cores_eV": 124.37, "elements'_shares": {"Ti": 0.94}}}, "changes": {"from": "Ruddlesden–Popper Sr₃Ti₂O₇, stress-free", "1000 over the mean static permittivity": {"r²SCAN+rVV10": 0.0, "PBEsol": 0.0, "LDA": -0.1, "methods_agree_on_the_sign": "too close to tell"}, "the gap, in eV": {"r²SCAN+rVV10": 0.0, "PBEsol": 0.0, "LDA": 0.0, "HSE06": 0.0, "dielectric-dependent hybrid": 0.0, "methods_agree_on_the_sign": "too close to tell"}}, "r²SCAN+rVV10_structure": {"cell_A": [[3.891, 3.891, 0.0], [3.891, -3.891, 0.0], [-1.945, -1.945, -10.147]], "fractional_positions": {"Sr": "0.1844 0.5000 0.3688; 0.0000 0.5000 0.0000; 0.6844 0.0000 0.3688; 0.3156 0.0000 0.6312; 0.5000 0.0000 0.0000; 0.8156 0.5000 0.6312", "Ti": "0.4025 0.5000 0.8049; 0.0975 0.0000 0.1951; 0.9025 0.0000 0.8049; 0.5975 0.5000 0.1951", "O": "0.1539 0.2500 0.8079; 0.1539 0.7500 0.8079; 0.3063 0.5000 0.6125; 0.3461 0.2500 0.1921; 0.6539 0.2500 0.8079; 0.1937 0.0000 0.3875; 0.8063 0.0000 0.6125; 0.0000 0.0000 0.0000; 0.3461 0.7500 0.1921; 0.6539 0.7500 0.8079; 0.8461 0.7500 0.1921; 0.8461 0.2500 0.1921; 0.6937 0.5000 0.3875; 0.5000 0.5000 0.0000"}}, "run_times": ["a search with the learned potential PET-MAD, 2 runs (24 atoms): 61 to 75 s each on 16 vCPUs (AMD EPYC, Intel Xeon).", "PBEsol relaxation in VASP, 4 runs (24 atoms): 230 to 430 s each on 16 vCPUs (AMD EPYC, Intel Xeon).", "PBEsol forces on displaced atoms in VASP, 4 runs (24 atoms): 988 to 1,233 s each on 16 vCPUs (AMD EPYC).", "r²SCAN+rVV10 relaxation in VASP, 2 runs (24 atoms): 973 to 1,103 s each on 16 vCPUs (AMD EPYC).", "PBEsol permittivity and Born charges by perturbation theory in VASP, 3 runs (24 atoms): 1,023 to 2,142 s each on 16 vCPUs (AMD EPYC, Intel Xeon).", "r²SCAN+rVV10 forces on displaced atoms in VASP, 6 runs (24 atoms): 671 to 2,254 s each on 16 vCPUs (AMD EPYC).", "r²SCAN+rVV10 relaxation under constant forces in VASP (24 atoms): 835 s on 16 vCPUs (AMD EPYC).", "r²SCAN+rVV10 levels on a fine mesh in VASP (24 atoms): 286 s on 16 vCPUs (AMD EPYC).", "PBEsol relaxation under constant forces in VASP (24 atoms): 477 s on 16 vCPUs (AMD EPYC).", "PBEsol levels on a fine mesh in VASP, 3 runs (24 atoms): 154 to 179 s each on 16 vCPUs (AMD EPYC, Intel Xeon).", "LDA relaxation in VASP, 2 runs (24 atoms): 263 to 340 s each on 16 vCPUs (AMD EPYC, Intel Xeon).", "LDA forces on displaced atoms in VASP, 2 runs (24 atoms): 796 to 1,001 s each on 16 vCPUs (AMD EPYC).", "LDA permittivity and Born charges by perturbation theory in VASP (24 atoms): 1,399 s on 16 vCPUs (AMD EPYC).", "LDA relaxation under constant forces in VASP (24 atoms): 156 s on 16 vCPUs (Intel Xeon).", "LDA levels on a fine mesh in VASP (24 atoms): 169 s on 16 vCPUs (AMD EPYC).", "HSE06 single point in VASP, 2 runs (24 atoms): 593 to 685 s each on 32 vCPUs (AMD EPYC).", "dielectric-dependent hybrid single point in VASP (24 atoms): 665 s on 32 vCPUs (AMD EPYC)."]}